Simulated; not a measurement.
{"formula": "Ni3Rh4Ir2", "space_group": "C2/m", "property": "electric field gradients and quadrupole couplings", "method": {"name": "r²SCAN", "program": "our DFT code", "known_error": "These runs use our DFT code's usual PAW data, as the ground state did."}, "notes": ["The gradients are for atoms at rest. Vzz is the tensor's principal value of largest size. A coupling is the size of eQVzz/h, for the isotope's tabulated quadrupole moment Q (Stone, IAEA, INDC(NDS)-0833, 2021). A site's number counts its element's sites in the structure's order.", "Spin–orbit coupling is left out, which can move the gradients at and beside Ir. In our tests it moved some heavy elements' by next to nothing, and Bi's in Bi₂Se₃ by over half.", "The gradients are those of the magnetic state, whose order, uneven filling of the orbitals or slight distortion can give a site a gradient or an asymmetry that the structure's symmetry forbids. Where it makes a site's atoms differ, the largest is given. An NQR line leaves out the hyperfine field of that order, which would split it.", "The remaining notes are on the crystal's structure and ground state.", "r²SCAN can give a metal moments that are too large, or that the real one lacks, and can choose the wrong order."], "caution": "Some of these results are doubtful; see the notes after them.", "values": {"sites": {"Ni1": {"Vzz_1e21_V_per_m2": 1.32, "asymmetry": 0.92, "isotope": "61Ni", "quadrupole_coupling_size_MHz": 5.15, "highest_NQR_line_MHz": 2.91}, "Ni2": {"Vzz_1e21_V_per_m2": -0.35, "asymmetry": 0.82, "isotope": "61Ni", "quadrupole_coupling_size_MHz": 1.39, "highest_NQR_line_MHz": 0.769}, "Rh1": {"Vzz_1e21_V_per_m2": -2.16, "asymmetry": 0.95}, "Rh2": {"Vzz_1e21_V_per_m2": -1.64, "asymmetry": 0.05}, "Ir": {"Vzz_1e21_V_per_m2": 4.22, "asymmetry": 0.45, "Vzz_axis": "at 36° to its shortest bond (to Rh)", "isotope": "191Ir", "quadrupole_coupling_size_MHz": 83.2, "highest_NQR_line_MHz": 42.9}}}, "structure": {"cell": {"a": 8.376, "b": 3.715, "c": 7.908, "beta": 108.89}, "sites": [["Ni", "2a", 0, 0, 0], ["Ni", "4i", 0.3324, 0, 0.4439], ["Rh", "4i", 0.0023, 0, 0.3401], ["Rh", "4i", 0.3355, 0, 0.7766], ["Ir", "4i", 0.3332, 0, 0.1121]], "relaxed_in": "r²SCAN", "starting_structure": "a calculated one from the Alexandria database"}, "ground_state": {"method": "r²SCAN", "program": "our DFT code", "energy_above_hull_meV_per_atom": 36, "magnetic_order": "ferromagnetic"}, "notes_on_the_results": {"notes": ["By Löwdin's projections in our DFT code, Ir's d orbitals hold 7.89 electrons, and dxy + dx²−y² − (dxz + dyz)/2 − dz² is −0.02, with z along the axis of Vzz. These counts move charge from anions to cations, so they compare only between sites with like neighbours, and to about 0.03 electron. A positive imbalance makes Vzz more positive, but uneven p orbitals, which aren't counted, often outweigh it.", "The gradient at Ir is less sure than the known error says.", "The gradient at Ni1 and Ni2 is less sure than the known error says. In our repeats of gradients over 0.3 × 10²¹ V/m² that passed our other checks, our DFT code's and VASP's sizes differed by over a quarter at 17 of 48 sites of Ni, against 4% of the sites of most other elements.", "At Ni1, Ni2, Rh1 and Rh2, a coarser mesh of k-points may change the gradient by up to a quarter, or by 0.04 × 10²¹ V/m² where it is small.", "Where the asymmetry is near 1, Vzz's sign and axis say little."]}, "run_times": {"this_property": ["Our DFT code, r²SCAN single point with electric field gradients (9 atoms, 3,456 k-points, spin-polarised): 5.0 min on 16 vCPUs (Intel Xeon).", "Our DFT code, r²SCAN single point with electric field gradients on a coarser k-mesh as a check (9 atoms, 1,701 k-points, spin-polarised): 1.7 min on 16 vCPUs (Intel Xeon).", "Our DFT code, r²SCAN single point (9 atoms, 882 k-points, spin-polarised): 72 s on 16 vCPUs (AMD EPYC).", "Together these used 2.1 vCPU-hours."]}}